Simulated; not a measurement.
{"formula": "Ba(N3)2", "space_group": "P2_1/m", "property": "Seebeck coefficient against doping and temperature", "of": {"carriers": "holes"}, "method": {"name": "Boltzmann equation at a constant relaxation time, on r²SCAN's bands with spin–orbit coupling", "program": "The DFT code and BoltzTraP2 26.3.1", "known_error": "In our only tests with gaps over 1 eV in r²SCAN, on three oxides and TiCoSb, whose gaps reach 2.2 eV, it fell short of all 14 measured coefficients, typically by a third. Our checks add no k-points between the lines that a note describes, so a value can occasionally be off by several times what they show, above all where many bands cross near an edge, as in a supercell."}, "notes": ["Each mass is that of one parabolic band with as many holes and the same conductivity or Seebeck coefficient.", "While one sign of carrier conducts, the coefficient depends on how the relaxation time changes with energy, and not on its length. The second set of values has scattering in proportion to the density of states, which in doped crystals missed measurements by more, nearly always falling short, and sometimes had the wrong sign.", "Doping only moves the Fermi level in the static crystal's bands, which is crude at 10²¹ per cm³. Phonon drag and polarons are left out, and whether the crystal can be so doped or so heated isn't calculated.", "The remaining notes are on the crystal's structure and ground state.", "r²SCAN makes azides too stable beside N₂. So an azide can seem stable though the real one would release energy by giving off N₂.", "The gap in r²SCAN is typically 20 to 30% too narrow, by our tests."], "caution": "Some of these results are doubtful; see the notes after them.", "values": {"net_doping_per_cm3": [1e+18, 1e+19, 1e+20, 1e+21], "seebeck_coefficient_microvolt_per_K": {"300 K": [685, 487, 291, 125], "600 K": [797, 599, 401, 214], "900 K": [852, 654, 456, 262]}, "seebeck_coefficient_with_scattering_by_density_of_states_microvolt_per_K": {"300 K": [638, 439, 241, 51], "600 K": [729, 530, 333, 142], "900 K": [791, 593, 395, 202]}, "seebeck_coefficient_by_axis_microvolt_per_K": {"best conducting": {"300 K": [674, 476, 279, 105], "600 K": [778, 580, 382, 195], "900 K": [834, 635, 437, 244]}, "second": {"300 K": [713, 515, 320, 162], "600 K": [818, 620, 422, 230], "900 K": [857, 659, 460, 263]}, "third": {"300 K": [808, 610, 425, 290], "600 K": [961, 762, 564, 365], "900 K": [988, 789, 590, 390]}}, "conductivity_over_relaxation_time_1e18_per_ohm_m_s": {"300 K": [0.0053, 0.053, 0.52, 3.9], "600 K": [0.003, 0.03, 0.3, 2.6], "900 K": [0.0021, 0.021, 0.21, 2.0]}, "conductivity_over_relaxation_time_by_axis_1e18_per_ohm_m_s": {"best conducting": {"300 K": [0.012, 0.12, 1.1, 8.0], "600 K": [0.0058, 0.058, 0.57, 4.8], "900 K": [0.0038, 0.038, 0.37, 3.4]}, "second": {"300 K": [0.004, 0.04, 0.4, 3.5], "600 K": [0.0029, 0.029, 0.29, 2.7], "900 K": [0.0022, 0.022, 0.21, 2.0]}, "third": {"300 K": [0.00015, 0.0015, 0.015, 0.18], "600 K": [0.0003, 0.003, 0.03, 0.33], "900 K": [0.00043, 0.0043, 0.043, 0.45]}}, "fermi_level_below_the_valence_band_top_eV": {"300 K": [-0.15, -0.09, -0.03, 0.05], "600 K": [-0.37, -0.25, -0.13, -0.01], "900 K": [-0.62, -0.44, -0.26, -0.07]}, "conductivity_mass_in_electron_masses": {"300 K": [5.3, 5.3, 5.5, 7.3], "600 K": [9.4, 9.4, 9.5, 11], "900 K": [13, 13, 13, 14]}, "seebeck_mass_in_electron_masses": {"300 K": [4.4, 4.4, 4.4, 4.8], "600 K": [5.2, 5.2, 5.3, 5.4], "900 K": [5.4, 5.4, 5.4, 5.4]}, "highest_power_factor_over_relaxation_time_1e10_W_per_m_K2_s": {"300 K": 6.2, "600 K": 12, "900 K": 13}, "doping_at_that_power_factor_per_cm3": {"300 K": 6e+20, "600 K": 1e+21, "900 K": 1e+21}, "seebeck_coefficient_at_that_power_factor_microvolt_per_K": {"300 K": 159, "600 K": 214, "900 K": 262}, "gap_of_these_bands_eV": 4.26}, "structure": {"cell": {"a": 5.451, "b": 4.389, "c": 9.632, "beta": 99.26}, "sites": [["Ba", "2e", 0.1723, 0.25, 0.2174], ["N", "2e", 0.1384, 0.25, 0.9033], ["N", "2e", 0.3506, 0.25, 0.8923], ["N", "2e", 0.5613, 0.25, 0.8838], ["N", "2e", 0.709, 0.25, 0.3342], ["N", "2e", 0.7423, 0.25, 0.4576], ["N", "2e", 0.7752, 0.25, 0.5813]], "relaxed_in": "r²SCAN", "starting_structure": "a measured one from the Crystallography Open Database"}, "ground_state": {"method": "r²SCAN", "program": "dft", "energy_above_hull_meV_per_atom": 65, "magnetic_order": "none"}, "notes_on_the_results": {"notes": ["The holes are so heavy that they may hop rather than move in bands, which the calculation assumes.", "The bands have a gap of 4.26 eV, against a gap of 4.26 eV without spin–orbit coupling.", "Within 0.3 eV of their top, the valence bands have maxima at Γ (one valley), at the zone-boundary point k = (0, 0, 0.5) (one valley, 0.10 eV lower), at the zone-boundary point k = (0.5, 0.5, −0.5) (one valley, 0.13 eV lower), at the zone-boundary point k = (0.5, 0, −0.5) (one valley, 0.23 eV lower) and further off at other points. Here k is in the reciprocal axes of the conventional cell. Valleys with a barrier of under 15 meV between them count as one. Where two bands cross, the interpolation can make the crossing look like a valley.", "The sums count the calculated bands' states within 1.2 eV of the band edges, with BoltzTraP2's limit on the Fermi function's argument (fd._FD_XMAX) set to 60. For the second set, our script finds the mean squared velocity at each energy in bins of 0.005 meV, on up to eight randomly shifted k-meshes.", "BoltzTraP2 interpolated the bands from 327 k-points that symmetry leaves distinct, and misses further points near the edges by about 1 meV. The crystal's lattice planes lie up to 9.5 Å apart, so each k-point near a band edge was put on a line of 12 across the zone, at right angles to those planes. As a check, the sums were repeated with lines of half as many, and with a Fourier series that is smoother from one line to the next, each time with other random shifts. That changes the given tables of Seebeck coefficients and conductivities by 5% or less, with a coefficient's size taken as at least 86 μV/K and at most 500.", "The values without an axis are for grains of all orientations side by side. In so low a symmetry the axes are the conductivity's principal ones, which are found anew at each doping and temperature. It can conduct under 5% as well along the third as it does at best, so the coefficient there is of little use.", "The highest power factor is sought among the dopings of 10¹⁷ to 10²¹ per cm³ that give the coefficient the carriers' own sign, and leave the Fermi level within 0.5 eV of the gap. At 600 and 900 K it is still rising at one of those limits."]}, "run_times": {"this_property": ["r²SCAN+SOC single point with band energies, 3 runs (14 atoms, 48 k-points): from 12 s (bands at 82 k-points) to 69 s (bands at 219 k-points) on 16 vCPUs, summing to 97 s.", "BoltzTraP2, band interpolation and Boltzmann transport, 3 runs (14 atoms, 14 bands): from 21 s (168 irreducible k-points) to 24 s (327 irreducible k-points) on 4 vCPUs (AMD EPYC), summing to 67 s.", "BoltzTraP2, band interpolation and search for valleys (14 atoms, 14 bands, 114 irreducible k-points): 2 s on 4 vCPUs (AMD EPYC).", "Together these used 30 vCPU-minutes."]}}